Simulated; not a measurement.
{"material": "amorphous Mg₂Y₂O₅ on Ge", "family": "amorphous insulators on silicon, germanium and other cubic channels", "design": {"channel": "Ge", "host": "Y", "guest": "Mg", "share": 0.5, "nitrogen": 0}, "what": "one periodic stack of amorphous Mg₂Y₂O₅ and Ge(001), with two interfaces", "formula": "Mg30Y30Ge88O91", "method": "A stack is periodic, with two abrupt interfaces on Ge(001), and has no native oxide, interlayer, hydrogen or fixed charge. The insulator has just enough extra anions to take the electrons of the faces' cut bonds. The insulator was melted and quenched between the faces by the learned potential PET-MAD, with every mass set to 25 u, under restraints that keep the channel whole, its back bonds free of anions, the anions apart and the film unpolarised. Then r²SCAN relaxed it for up to about eight steps at one k-point, with the channel's inner planes held, and lined up the two sides by the potentials at their atoms. The insulator's edges are medians over 6 cells of the glass alone, which PET-MAD quenched and r²SCAN relaxed. They are from PBE0 with 1/ε∞ of exact exchange, in one snapshot of PET-MAD's zero-point and 300 K vibrations. The channel's edges are HSE06's at r²SCAN's lattice, with the valence edge raised as spin–orbit coupling raises r²SCAN's. The code is our DFT code, but for the channel's lattice and spin–orbit shift and the glass's ε∞, which are VASP's.", "check_against_measurements": {"summary": "This method failed its check, against internal photoemission from one group on 12 channels and photoemission from seven groups on silicon. Between channels, a change in the insulator's conduction edge over the channel's valence edge was 0.68 eV off (root mean square), where 0.5 was allowed and predicting no change gives 0.70. A change of insulator was 0.69 eV off for electrons, against 0.64, and 0.87 for holes, against 0.92. Without silica, both were about twice as far off as predicting no change. Against internal photoemission, the conduction edges of insulators other than silica lay 0.5 eV too low on silicon, on average, and 0.5 eV too high on germanium. Barriers for holes were 0.7 eV too high on average, and Al₂O₃'s and HfO₂'s on silicon 0.9 to 2.3 eV too high. Nine of the alloy channels weren't compared, SiGe among them. The channel's gap, which the barrier for electrons subtracts, is unchecked, as are the density, the permittivity and the bonds.", "properties": {}}, "caveats": ["The potential feels no long-range field, and it sets where the ions near the interface end up, and so the interface's dipole. Melting eight pairs again in r²SCAN moved their mean barriers by up to 0.7 eV, and the standard errors leave that out.", "A stack has a gap if r²SCAN gives it over 0.3 eV at its one k-point. The others are averaged in, and the mean is unsound if they are the majority.", "By our own rule, a cell is partly crystallised if its cations' strongest Bragg peak is over half a perfect crystal's. Glassy ones have 0.15 to 0.4 of it, and some lie between.", "The hybrid's gaps of these glasses can miss those of real films by about 2 eV either way. Silica's is 9.9 eV against a measured 8.9 (Afanas'ev and Stesmans, 2000)."], "this_stack": {"electron_barrier_ev": 3.077, "hole_barrier_ev": 1.975, "r2scan_gap_at_one_k_point_ev": 0.092}, "mean_of_all_stacks": {"electron_barrier_ev": 2.555, "hole_barrier_ev": 2.498, "percent_with_a_gap": 90.0}, "partly_crystallised": false, "strongest_bragg_peak_of_the_cations": 0.341, "mean_atom_of_the_channel_faces": {"bonds_to_insulator_anions": 1.938, "bonds_to_insulator_cations": 0.188, "bonds_along_the_face": 0.125, "share_with_under_four_bonds": 0.0}, "largest_force_left_ev_angstrom": 0.116, "quench_ps": 13.8, "structure_from_learned_potential": {"lattice_angstrom": [[11.361, 0.0, 0.0], [0.0, 11.361, 0.0], [0.0, 0.0, 32.394]], "sites_fractional": [["Ge", 0.9686, 0.9952, 0.4381], ["Ge", 0.2567, 0.2812, 0.4379], ["Ge", 0.0127, 0.5104, 0.4387], ["Ge", 0.2165, 0.7278, 0.4353], ["Ge", 0.5229, 0.0124, 0.4387], ["Ge", 0.7304, 0.2211, 0.4463], ["Ge", 0.4671, 0.5013, 0.4416], ["Ge", 0.7681, 0.7775, 0.4441], ["Ge", 0.1219, 0.3812, 0.3909], ["Ge", 0.3745, 0.1288, 0.3996], ["Ge", 0.1142, 0.8815, 0.3965], ["Ge", 0.3655, 0.6274, 0.392], ["Ge", 0.6188, 0.3742, 0.4037], ["Ge", 0.861, 0.1282, 0.3933], ["Ge", 0.631, 0.8755, 0.3942], ["Ge", 0.869, 0.6275, 0.3993], ["Ge", 0.9961, 0.2487, 0.3512], ["Ge", 0.2498, 0.0017, 0.3539], ["Ge", 0.9957, 0.7493, 0.3524], ["Ge", 0.2489, 0.5004, 0.3482], ["Ge", 0.5, 0.2522, 0.354], ["Ge", 0.7481, 0.9992, 0.3491], ["Ge", 0.5004, 0.7515, 0.3517], ["Ge", 0.745, 0.4976, 0.3556], ["Ge", 0.125, 0.125, 0.3069], ["Ge", 0.375, 0.375, 0.3069], ["Ge", 0.125, 0.625, 0.3069], ["Ge", 0.375, 0.875, 0.3069], ["Ge", 0.625, 0.125, 0.3069], ["Ge", 0.875, 0.375, 0.3069], ["Ge", 0.625, 0.625, 0.3069], ["Ge", 0.875, 0.875, 0.3069], ["Ge", 0.0, 0.0, 0.263], ["Ge", 0.25, 0.25, 0.263], ["Ge", 0.0, 0.5, 0.263], ["Ge", 0.25, 0.75, 0.263], ["Ge", 0.5, 0.0, 0.263], ["Ge", 0.75, 0.25, 0.263], ["Ge", 0.5, 0.5, 0.263], ["Ge", 0.75, 0.75, 0.263], ["Ge", 0.125, 0.375, 0.2192], ["Ge", 0.375, 0.125, 0.2192], ["Ge", 0.125, 0.875, 0.2192], ["Ge", 0.375, 0.625, 0.2192], ["Ge", 0.625, 0.375, 0.2192], ["Ge", 0.875, 0.125, 0.2192], ["Ge", 0.625, 0.875, 0.2192], ["Ge", 0.875, 0.625, 0.2192], ["Ge", 0.0, 0.25, 0.1754], ["Ge", 0.25, 0.0, 0.1754], ["Ge", 0.0, 0.75, 0.1754], ["Ge", 0.25, 0.5, 0.1754], ["Ge", 0.5, 0.25, 0.1754], ["Ge", 0.75, 0.0, 0.1754], ["Ge", 0.5, 0.75, 0.1754], ["Ge", 0.75, 0.5, 0.1754], ["Ge", 0.125, 0.125, 0.1315], ["Ge", 0.375, 0.375, 0.1315], ["Ge", 0.125, 0.625, 0.1315], ["Ge", 0.375, 0.875, 0.1315], ["Ge", 0.625, 0.125, 0.1315], ["Ge", 0.875, 0.375, 0.1315], ["Ge", 0.625, 0.625, 0.1315], ["Ge", 0.875, 0.875, 0.1315], ["Ge", 0.0008, 0.0069, 0.0876], ["Ge", 0.2519, 0.2484, 0.0867], ["Ge", 0.998, 0.5029, 0.0853], ["Ge", 0.2541, 0.7432, 0.0883], ["Ge", 0.5112, 0.9995, 0.0881], ["Ge", 0.7525, 0.2564, 0.0844], ["Ge", 0.505, 0.4999, 0.0872], ["Ge", 0.7538, 0.7505, 0.086], ["Ge", 0.1178, 0.3678, 0.0434], ["Ge", 0.402, 0.139, 0.0453], ["Ge", 0.1473, 0.891, 0.0493], ["Ge", 0.3839, 0.6239, 0.043], ["Ge", 0.6411, 0.3992, 0.0401], ["Ge", 0.8845, 0.1346, 0.0407], ["Ge", 0.6426, 0.8853, 0.0416], ["Ge", 0.8858, 0.6409, 0.04], ["Ge", 0.0358, 0.2203, 0.9931], ["Ge", 0.3322, 0.9583, 0.0119], ["Ge", 0.0014, 0.8006, 0.004], ["Ge", 0.2692, 0.4698, 0.005], ["Ge", 0.5415, 0.2547, 0.9956], ["Ge", 0.7655, 0.0168, 0.9937], ["Ge", 0.4795, 0.7916, 0.0049], ["Ge", 0.7768, 0.5168, 0.9902], ["Y", 0.1478, 0.6504, 0.9148], ["O", 0.0421, 0.2793, 0.844], ["O", 0.7591, 0.8851, 0.6538], ["Mg", 0.8772, 0.5422, 0.7041], ["Mg", 0.1144, 0.1926, 0.8916], ["O", 0.3536, 0.3995, 0.4604], ["Mg", 0.4016, 0.209, 0.7341], ["Mg", 0.4466, 0.3956, 0.6594], ["O", 0.3167, 0.3435, 0.5619], ["Mg", 0.4347, 0.7632, 0.4959], ["O", 0.3465, 0.8939, 0.6456], ["Y", 0.213, 0.4956, 0.6041], ["O", 0.2083, 0.5992, 0.6672], ["O", 0.5037, 0.2573, 0.6272], ["Mg", 0.3891, 0.6665, 0.8752], ["Y", 0.1665, 0.915, 0.6162], ["O", 0.9982, 0.0815, 0.481], ["O", 0.3483, 0.9836, 0.8401], ["Mg", 0.46, 0.944, 0.791], ["O", 0.1453, 0.109, 0.9865], ["O", 0.4816, 0.0812, 0.6898], ["O", 0.4698, 0.3565, 0.8582], ["O", 0.7654, 0.1404, 0.6698], ["Mg", 0.667, 0.2276, 0.7794], ["O", 0.7932, 0.9204, 0.5598], ["Y", 0.4323, 0.0766, 0.6249], ["O", 0.5145, 0.7901, 0.9522], ["O", 0.0336, 0.2609, 0.9408], ["Mg", 0.0586, 0.6879, 0.6784], ["Y", 0.4284, 0.9165, 0.904], ["Y", 0.3687, 0.4148, 0.9151], ["O", 0.6357, 0.1296, 0.988], ["O", 0.6301, 0.1061, 0.4654], ["O", 0.7696, 0.8156, 0.8903], ["Mg", 0.8547, 0.2308, 0.8422], ["Mg", 0.4402, 0.9148, 0.6957], ["O", 0.627, 0.4308, 0.5585], ["Y", 0.1454, 0.2156, 0.7841], ["Y", 0.8728, 0.7763, 0.5998], ["O", 0.1775, 0.2717, 0.484], ["O", 0.1099, 0.9096, 0.5509], ["Y", 0.4272, 0.1709, 0.8466], ["Y", 0.6268, 0.6178, 0.5368], ["Y", 0.3655, 0.6945, 0.6449], ["Mg", 0.6189, 0.8188, 0.6264], ["Mg", 0.2506, 0.4103, 0.5125], ["O", 0.5357, 0.7954, 0.8691], ["O", 0.5774, 0.5194, 0.7932], ["O", 0.1293, 0.3334, 0.6236], ["O", 0.841, 0.0364, 0.847], ["O", 0.4876, 0.5923, 0.4852], ["O", 0.1814, 0.4853, 0.7911], ["O", 0.8603, 0.9195, 0.7416], ["Y", 0.1746, 0.9274, 0.7412], ["O", 0.4009, 0.5144, 0.6168], ["O", 0.6102, 0.8401, 0.7875], ["Y", 0.6412, 0.4249, 0.8796], ["O", 0.8449, 0.1792, 0.7745], ["Mg", 0.9157, 0.3778, 0.9263], ["Y", 0.2001, 0.4748, 0.7221], ["O", 0.7857, 0.4143, 0.7375], ["Mg", 0.1946, 0.229, 0.5771], ["Y", 0.1805, 0.2089, 0.6756], ["Mg", 0.0702, 0.6298, 0.7836], ["O", 0.0901, 0.8635, 0.6835], ["O", 0.7441, 0.6353, 0.7358], ["O", 0.2557, 0.5248, 0.8728], ["Mg", 0.1527, 0.9615, 0.9487], ["O", 0.903, 0.6463, 0.6516], ["Mg", 0.753, 0.3093, 0.5466], ["O", 0.6989, 0.6811, 0.5966], ["O", 0.6056, 0.4665, 0.662], ["O", 0.1111, 0.6248, 0.4575], ["O", 0.1506, 0.5226, 0.5416], ["Y", 0.6238, 0.9205, 0.5329], ["Mg", 0.6081, 0.206, 0.6793], ["Y", 0.7038, 0.8131, 0.7254], ["O", 0.3225, 0.3328, 0.6946], ["O", 0.0242, 0.7815, 0.876], ["O", 0.2219, 0.7221, 0.5965], ["O", 0.9005, 0.9017, 0.9819], ["O", 0.2458, 0.5425, 0.9584], ["O", 0.9531, 0.5668, 0.8215], ["Y", 0.7574, 0.5053, 0.6233], ["O", 0.7272, 0.3401, 0.823], ["Mg", 0.905, 0.0231, 0.788], ["Mg", 0.9745, 0.5103, 0.5384], ["O", 0.0826, 0.3077, 0.7297], ["Y", 0.6662, 0.9452, 0.8464], ["Y", 0.9091, 0.9398, 0.9035], ["O", 0.3224, 0.9985, 0.957], ["Mg", 0.6231, 0.6952, 0.9117], ["O", 0.8064, 0.2598, 0.4908], ["O", 0.5378, 0.7782, 0.6787], ["O", 0.5641, 0.2883, 0.7321], ["Y", 0.9549, 0.0264, 0.5477], ["Y", 0.3796, 0.4693, 0.8076], ["Mg", 0.0874, 0.4573, 0.8461], ["O", 0.9755, 0.433, 0.4833], ["O", 0.0979, 0.7948, 0.9608], ["O", 0.6964, 0.75, 0.4911], ["O", 0.2858, 0.2251, 0.9009], ["O", 0.3374, 0.3398, 0.9835], ["O", 0.242, 0.1068, 0.7304], ["O", 0.0949, 0.0173, 0.8959], ["O", 0.8688, 0.4181, 0.5732], ["O", 0.4019, 0.6612, 0.8171], ["O", 0.3646, 0.8718, 0.7466], ["Mg", 0.6694, 0.1675, 0.9246], ["Y", 0.5931, 0.4917, 0.7277], ["O", 0.0311, 0.5903, 0.7271], ["O", 0.5801, 0.979, 0.5972], ["Y", 0.1369, 0.727, 0.5349], ["O", 0.709, 0.5983, 0.8538], ["O", 0.5602, 0.0908, 0.8019], ["O", 0.5002, 0.5588, 0.9043], ["O", 0.8757, 0.4024, 0.9841], ["O", 0.4848, 0.9254, 0.4813], ["O", 0.5153, 0.7683, 0.549], ["Mg", 0.5743, 0.6844, 0.819], ["O", 0.2414, 0.1039, 0.6161], ["Y", 0.8864, 0.2657, 0.7141], ["Y", 0.7824, 0.5068, 0.7954], ["O", 0.5389, 0.2938, 0.9422], ["O", 0.0837, 0.0222, 0.7935], ["Mg", 0.3334, 0.7096, 0.767], ["O", 0.8783, 0.3986, 0.6616], ["O", 0.9556, 0.6767, 0.5503], ["O", 0.8739, 0.8855, 0.4608], ["O", 0.7868, 0.0467, 0.9409], ["O", 0.0005, 0.1517, 0.6707], ["O", 0.7421, 0.5736, 0.9403], ["O", 0.1703, 0.7728, 0.7855], ["O", 0.3789, 0.5565, 0.7376], ["O", 0.2715, 0.7672, 0.4839], ["O", 0.8031, 0.1676, 0.5783], ["Mg", 0.002, 0.2548, 0.4962], ["Mg", 0.2888, 0.1802, 0.9592], ["Y", 0.168, 0.8907, 0.8449], ["Y", 0.9392, 0.2697, 0.6136], ["Y", 0.8786, 0.6513, 0.8787], ["O", 0.2761, 0.7897, 0.8932], ["O", 0.0043, 0.5174, 0.9028], ["O", 0.0369, 0.2057, 0.555], ["O", 0.5587, 0.0613, 0.8895], ["Mg", 0.7397, 0.0433, 0.6139], ["O", 0.7818, 0.2922, 0.8999], ["Mg", 0.4762, 0.3776, 0.5814], ["O", 0.9702, 0.9513, 0.6146], ["O", 0.3328, 0.2606, 0.7921], ["Y", 0.9113, 0.9818, 0.6791]]}, "structure_after_r2scan": {"lattice_angstrom": [[11.361, 0.0, 0.0], [0.0, 11.361, 0.0], [0.0, 0.0, 32.394]], "sites_fractional": [["Ge", 0.9661, 0.9881, 0.4385], ["Ge", 0.2534, 0.2752, 0.4362], ["Ge", 0.01, 0.5038, 0.4378], ["Ge", 0.2136, 0.7213, 0.4356], ["Ge", 0.5215, 0.007, 0.4379], ["Ge", 0.7287, 0.2176, 0.4457], ["Ge", 0.462, 0.4923, 0.4403], ["Ge", 0.7644, 0.7684, 0.4421], ["Ge", 0.1206, 0.3778, 0.3899], ["Ge", 0.3729, 0.124, 0.3988], ["Ge", 0.1144, 0.8776, 0.3966], ["Ge", 0.364, 0.6239, 0.3916], ["Ge", 0.6177, 0.3713, 0.4027], ["Ge", 0.8625, 0.1252, 0.3934], ["Ge", 0.6293, 0.872, 0.3931], ["Ge", 0.868, 0.622, 0.3976], ["Ge", 0.9947, 0.2462, 0.3507], ["Ge", 0.2478, 0.9987, 0.3534], ["Ge", 0.995, 0.7473, 0.3525], ["Ge", 0.2472, 0.4984, 0.348], ["Ge", 0.4986, 0.2495, 0.3539], ["Ge", 0.7476, 0.9978, 0.3493], ["Ge", 0.4983, 0.7492, 0.3512], ["Ge", 0.7436, 0.4951, 0.3544], ["Ge", 0.125, 0.125, 0.3069], ["Ge", 0.375, 0.375, 0.3069], ["Ge", 0.125, 0.625, 0.3069], ["Ge", 0.375, 0.875, 0.3069], ["Ge", 0.625, 0.125, 0.3069], ["Ge", 0.875, 0.375, 0.3069], ["Ge", 0.625, 0.625, 0.3069], ["Ge", 0.875, 0.875, 0.3069], ["Ge", 0.0, 0.0, 0.263], ["Ge", 0.25, 0.25, 0.263], ["Ge", 0.0, 0.5, 0.263], ["Ge", 0.25, 0.75, 0.263], ["Ge", 0.5, 0.0, 0.263], ["Ge", 0.75, 0.25, 0.263], ["Ge", 0.5, 0.5, 0.263], ["Ge", 0.75, 0.75, 0.263], ["Ge", 0.125, 0.375, 0.2192], ["Ge", 0.375, 0.125, 0.2192], ["Ge", 0.125, 0.875, 0.2192], ["Ge", 0.375, 0.625, 0.2192], ["Ge", 0.625, 0.375, 0.2192], ["Ge", 0.875, 0.125, 0.2192], ["Ge", 0.625, 0.875, 0.2192], ["Ge", 0.875, 0.625, 0.2192], ["Ge", 0.0, 0.25, 0.1754], ["Ge", 0.25, 0.0, 0.1754], ["Ge", 0.0, 0.75, 0.1754], ["Ge", 0.25, 0.5, 0.1754], ["Ge", 0.5, 0.25, 0.1754], ["Ge", 0.75, 0.0, 0.1754], ["Ge", 0.5, 0.75, 0.1754], ["Ge", 0.75, 0.5, 0.1754], ["Ge", 0.125, 0.125, 0.1315], ["Ge", 0.375, 0.375, 0.1315], ["Ge", 0.125, 0.625, 0.1315], ["Ge", 0.375, 0.875, 0.1315], ["Ge", 0.625, 0.125, 0.1315], ["Ge", 0.875, 0.375, 0.1315], ["Ge", 0.625, 0.625, 0.1315], ["Ge", 0.875, 0.875, 0.1315], ["Ge", 0.001, 0.0048, 0.0881], ["Ge", 0.2514, 0.2467, 0.0869], ["Ge", 0.9978, 0.4998, 0.086], ["Ge", 0.2547, 0.7402, 0.0891], ["Ge", 0.5121, 0.9973, 0.0883], ["Ge", 0.7519, 0.2544, 0.0847], ["Ge", 0.5045, 0.4982, 0.0876], ["Ge", 0.754, 0.7483, 0.0867], ["Ge", 0.1125, 0.3617, 0.0436], ["Ge", 0.395, 0.1305, 0.0451], ["Ge", 0.1422, 0.8838, 0.0498], ["Ge", 0.3781, 0.6154, 0.0429], ["Ge", 0.6338, 0.3905, 0.0398], ["Ge", 0.8784, 0.1265, 0.0409], ["Ge", 0.6376, 0.8768, 0.0416], ["Ge", 0.8802, 0.632, 0.04], ["Ge", 0.0282, 0.2124, 0.9944], ["Ge", 0.3247, 0.9471, 0.013], ["Ge", 0.9973, 0.7903, 0.0056], ["Ge", 0.2644, 0.4583, 0.0052], ["Ge", 0.5339, 0.2438, 0.9964], ["Ge", 0.7598, 0.006, 0.9945], ["Ge", 0.4736, 0.7821, 0.0059], ["Ge", 0.7706, 0.5032, 0.9909], ["Y", 0.1358, 0.6328, 0.9157], ["O", 0.0311, 0.2604, 0.8445], ["O", 0.7521, 0.8713, 0.6519], ["Mg", 0.8616, 0.5226, 0.7048], ["Mg", 0.1026, 0.1749, 0.8927], ["O", 0.3489, 0.3911, 0.459], ["Mg", 0.386, 0.1885, 0.7369], ["Mg", 0.4327, 0.3726, 0.6633], ["O", 0.3131, 0.3244, 0.5615], ["Mg", 0.434, 0.7538, 0.4933], ["O", 0.3413, 0.8658, 0.6484], ["Y", 0.2014, 0.4884, 0.6048], ["O", 0.1818, 0.5762, 0.667], ["O", 0.4904, 0.236, 0.6298], ["Mg", 0.377, 0.6466, 0.8744], ["Y", 0.1629, 0.8875, 0.6179], ["O", 0.9904, 0.0696, 0.4825], ["O", 0.3341, 0.9622, 0.8417], ["Mg", 0.4466, 0.9213, 0.7933], ["O", 0.1354, 0.0986, 0.9887], ["O", 0.4664, 0.0615, 0.692], ["O", 0.4566, 0.3338, 0.8599], ["O", 0.7481, 0.119, 0.6733], ["Mg", 0.6517, 0.2072, 0.7806], ["O", 0.7916, 0.9038, 0.557], ["Y", 0.4203, 0.0539, 0.627], ["O", 0.5052, 0.7755, 0.9531], ["O", 0.0226, 0.2459, 0.9417], ["Mg", 0.0396, 0.6702, 0.6798], ["Y", 0.4125, 0.8957, 0.9049], ["Y", 0.3564, 0.3959, 0.9165], ["O", 0.6328, 0.1222, 0.9898], ["O", 0.6257, 0.105, 0.4623], ["O", 0.7564, 0.7951, 0.8906], ["Mg", 0.8423, 0.2093, 0.8426], ["Mg", 0.4307, 0.8952, 0.6989], ["O", 0.6172, 0.4181, 0.5606], ["Y", 0.1287, 0.1941, 0.7846], ["Y", 0.863, 0.7606, 0.6], ["O", 0.1705, 0.262, 0.481], ["O", 0.11, 0.8953, 0.5513], ["Y", 0.4116, 0.1487, 0.8484], ["Y", 0.6235, 0.6038, 0.5361], ["Y", 0.3596, 0.6591, 0.6598], ["Mg", 0.6081, 0.8021, 0.6288], ["Mg", 0.2464, 0.3926, 0.5133], ["O", 0.5206, 0.7748, 0.8692], ["O", 0.5586, 0.494, 0.7935], ["O", 0.1239, 0.3192, 0.6249], ["O", 0.8271, 0.0158, 0.8478], ["O", 0.4857, 0.581, 0.4836], ["O", 0.1751, 0.4737, 0.7897], ["O", 0.8533, 0.9, 0.7416], ["Y", 0.1598, 0.9074, 0.7429], ["O", 0.3856, 0.4944, 0.6217], ["O", 0.5999, 0.8207, 0.7888], ["Y", 0.6278, 0.4037, 0.8802], ["O", 0.8328, 0.1596, 0.7752], ["Mg", 0.9034, 0.3603, 0.9269], ["Y", 0.1806, 0.4556, 0.7214], ["O", 0.7708, 0.3938, 0.7377], ["Mg", 0.1908, 0.2139, 0.5799], ["Y", 0.1667, 0.1895, 0.6771], ["Mg", 0.0564, 0.6117, 0.7842], ["O", 0.0787, 0.8438, 0.6848], ["O", 0.7308, 0.615, 0.7386], ["O", 0.2443, 0.501, 0.8726], ["Mg", 0.1357, 0.9498, 0.9519], ["O", 0.8849, 0.6293, 0.6525], ["Mg", 0.7445, 0.2952, 0.5481], ["O", 0.6878, 0.6675, 0.596], ["O", 0.5921, 0.4525, 0.6625], ["O", 0.1062, 0.6195, 0.4558], ["O", 0.1432, 0.5058, 0.5399], ["Y", 0.62, 0.9077, 0.5345], ["Mg", 0.5919, 0.1843, 0.6823], ["Y", 0.6947, 0.7942, 0.7278], ["O", 0.3073, 0.3133, 0.6985], ["O", 0.0102, 0.7619, 0.8773], ["O", 0.2048, 0.6991, 0.5973], ["O", 0.9003, 0.8945, 0.9826], ["O", 0.2409, 0.5278, 0.9581], ["O", 0.9411, 0.5455, 0.822], ["Y", 0.7435, 0.49, 0.6234], ["O", 0.7137, 0.3184, 0.8239], ["Mg", 0.892, 0.0029, 0.7889], ["Mg", 0.9667, 0.4981, 0.5377], ["O", 0.0659, 0.2883, 0.7299], ["Y", 0.6525, 0.925, 0.8482], ["Y", 0.8966, 0.9198, 0.904], ["O", 0.3086, 0.9819, 0.9581], ["Mg", 0.6106, 0.6771, 0.9122], ["O", 0.7995, 0.2527, 0.4913], ["O", 0.5367, 0.763, 0.6831], ["O", 0.5473, 0.2715, 0.7332], ["Y", 0.9547, 0.0107, 0.5511], ["Y", 0.3654, 0.4425, 0.8115], ["Mg", 0.0755, 0.4385, 0.8471], ["O", 0.9671, 0.4247, 0.4811], ["O", 0.0905, 0.7768, 0.9619], ["O", 0.6945, 0.7335, 0.4881], ["O", 0.2738, 0.2062, 0.9026], ["O", 0.3292, 0.3249, 0.9846], ["O", 0.2243, 0.0873, 0.7318], ["O", 0.0814, 0.9996, 0.8977], ["O", 0.8607, 0.4065, 0.5724], ["O", 0.3893, 0.6365, 0.816], ["O", 0.3497, 0.8539, 0.7489], ["Mg", 0.6567, 0.149, 0.9255], ["Y", 0.5826, 0.4764, 0.7281], ["O", 0.0135, 0.5715, 0.7283], ["O", 0.5715, 0.9627, 0.5978], ["Y", 0.1315, 0.7124, 0.5358], ["O", 0.6964, 0.5763, 0.8535], ["O", 0.5443, 0.0709, 0.803], ["O", 0.4884, 0.5397, 0.9043], ["O", 0.8695, 0.3888, 0.985], ["O", 0.486, 0.9181, 0.4799], ["O", 0.5132, 0.7544, 0.5454], ["Mg", 0.5614, 0.6621, 0.8187], ["O", 0.2318, 0.0831, 0.6182], ["Y", 0.8698, 0.2447, 0.714], ["Y", 0.7704, 0.4837, 0.7961], ["O", 0.5298, 0.2794, 0.9427], ["O", 0.0699, 0.0025, 0.7955], ["Mg", 0.3163, 0.6905, 0.7677], ["O", 0.8619, 0.3806, 0.6616], ["O", 0.949, 0.6638, 0.5495], ["O", 0.8702, 0.8759, 0.4571], ["O", 0.7715, 0.0255, 0.9409], ["O", 0.9851, 0.1366, 0.6686], ["O", 0.7345, 0.559, 0.941], ["O", 0.155, 0.7545, 0.7871], ["O", 0.366, 0.5681, 0.7238], ["O", 0.269, 0.7575, 0.484], ["O", 0.796, 0.1536, 0.5804], ["Mg", 0.9973, 0.2427, 0.4972], ["Mg", 0.2791, 0.1636, 0.9608], ["Y", 0.1526, 0.8725, 0.8462], ["Y", 0.9354, 0.2615, 0.6137], ["Y", 0.8654, 0.6311, 0.8791], ["O", 0.2636, 0.7672, 0.8929], ["O", 0.9925, 0.4993, 0.9033], ["O", 0.0343, 0.1942, 0.5551], ["O", 0.544, 0.0411, 0.8909], ["Mg", 0.7252, 0.0341, 0.6173], ["O", 0.7698, 0.2732, 0.9011], ["Mg", 0.4675, 0.3619, 0.585], ["O", 0.9668, 0.9275, 0.6149], ["O", 0.3163, 0.2395, 0.7945], ["Y", 0.9029, 0.9626, 0.6788]]}, "definitions": "The barrier for holes is the channel's valence edge less the insulator's, and that for electrons is the insulator's conduction edge less the channel's. By our own rule, the glass's valence edge passes over one filled level for every 20 anions, which in oxides usually puts it 0.2 to 0.7 eV under the highest, and with nitrogen can put it further. Its conduction edge passes over up to as many empty levels that are spread over fewer than ten atoms.", "run_times": ["r²SCAN and HSE06 on the channel's crystal in our DFT code (8 atoms): 44 s on 16 vCPUs (Intel Xeon).", "melt, quench and vibrations of the glass with PET-MAD, 6 runs (108 atoms): 1,428 to 1,977 s each on 4 vCPUs (AMD EPYC).", "r²SCAN relaxation of the glass in our DFT code, 6 runs (108 atoms): 84 to 479 s each on 16 vCPUs (AMD EPYC, Intel Xeon).", "levels of the glass in our DFT code, once with HSE06 and twice with dielectric-dependent PBE0, 6 runs (108 atoms): 195 to 563 s each on 16 vCPUs (AMD EPYC, Intel Xeon).", "melt and quench of the insulator on the channel with PET-MAD, 10 runs (239 atoms): 524 to 2,145 s each on 16 vCPUs (AMD EPYC, Intel Xeon).", "r²SCAN relaxation of the stack in our DFT code, 10 runs (239 atoms): 228 to 944 s each on 16 vCPUs (AMD EPYC, Intel Xeon)."]}